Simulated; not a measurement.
{"formula": "C7H10CoN2O11", "space_group": "P-1", "property": "band gap and magnetic moments under pressure", "method": {"name": "r²SCAN+U+rVV10 (U = 2.3 eV on Co), from cells of slightly less and more volume with the shape and atoms relaxed, at 0 K", "program": "dft", "known_error": "In our tests of r²SCAN on nine mostly stiff crystals without moments, the gap's dE/d ln V was on average 1.0 eV from the measured one and its dE/dP 7 meV per GPa, though a soft crystal's error per GPa can be many times that, and those tests say nothing of a magnet's slopes."}, "notes": ["Its molecules, chains or layers are only weakly bound to one another, so the modulus, and any slope per GPa, is rough.", "The remaining notes are on the crystal's structure and ground state.", "In our tests on oxides, the gap in r²SCAN with a U missed measured ones by 0.5 eV on average, and was about as often too wide as too narrow.", "r²SCAN+U+rVV10 can choose the wrong magnetic order, or give one to a crystal that really has none."], "caution": "The crystal's structure or ground state is in some doubt; see the notes after the results.", "values": {"gap_slope_with_pressure_meV_per_GPa": -94.6, "gap_slope_with_log_volume_eV": 2.23, "least_direct_gap_slope_with_log_volume_eV": 2.32, "log_moment_slope_with_log_volume": -0.01, "hydrostatic_bulk_modulus_GPa": 23.5}, "structure": {"cell": {"a": 6.603, "b": 7.619, "c": 11.274, "alpha": 93.2, "beta": 96.71, "gamma": 93.8}, "sites": [["N", "2i", 0.1322, 0.6916, 0.3446], ["N", "2i", 0.3348, 0.231, 0.5891], ["H", "2i", 0.1121, 0.4153, 0.9524], ["H", "2i", 0.1204, 0.6077, 0.6537], ["H", "2i", 0.1488, 0.5672, 0.8629], ["H", "2i", 0.212, 0.8915, 0.5445], ["H", "2i", 0.2252, 0.8817, 0.8289], ["H", "2i", 0.3307, 0.6423, 0.7346], ["H", "2i", 0.3423, 0.0494, 0.9026], ["H", "2i", 0.3711, 0.3723, 0.3832], ["H", "2i", 0.3602, 0.7768, 0.0991], ["H", "2i", 0.4464, 0.2652, 0.8168], ["Co", "1a", 0, 0, 0], ["Co", "1e", 0.5, 0.5, 0], ["C", "2i", 0.1901, 0.8785, 0.3527], ["C", "2i", 0.1994, 0.9688, 0.2444], ["C", "2i", 0.2269, 0.9632, 0.4652], ["C", "2i", 0.2698, 0.1526, 0.26], ["C", "2i", 0.2883, 0.2577, 0.1525], ["C", "2i", 0.2906, 0.1413, 0.4738], ["C", "2i", 0.3172, 0.2345, 0.3724], ["O", "2i", 0.0534, 0.6287, 0.4287], ["O", "2i", 0.1496, 0.8895, 0.142], ["O", "2i", 0.1503, 0.2325, 0.065], ["O", "2i", 0.1644, 0.6025, 0.2559], ["O", "2i", 0.1925, 0.6817, 0.7202], ["O", "2i", 0.1958, 0.5206, 0.9395], ["O", "2i", 0.2506, 0.9446, 0.9073], ["O", "2i", 0.2976, 0.1506, 0.6781], ["O", "2i", 0.4083, 0.3843, 0.5974], ["O", "2i", 0.4393, 0.3688, 0.1557], ["O", "2i", 0.5016, 0.7435, 0.0992]], "relaxed_in": "r²SCAN+U+rVV10 (U = 2.3 eV on Co)", "starting_structure": "a measured one from the Crystallography Open Database"}, "ground_state": {"method": "r²SCAN+U+rVV10", "program": "dft", "energy_above_hull_meV_per_atom": 335, "band_gap_eV": 1.73, "magnetic_order": "ferromagnetic", "kind_of_order_is_decided_in_this_method": false}, "notes_on_the_results": {"notes": ["With 2% less and more volume (steps of 0.02 in ln V), and the shape and atoms relaxed, in the same magnetic order, the pressure changes by +0.51 and −0.43 GPa, which is a bulk modulus of 23.5 GPa. Each 1% of volume changes a by 0.60%, b by 0.25% and c by 0.18%, and the angles too.", "The r²SCAN+U+rVV10 gap changes by −45 meV when squeezed and by +45 meV when stretched, so dE/d ln V is 2.23 eV and dE/dP is −94.6 meV per GPa.", "The least direct gap changes by −47 meV when squeezed and by +46 meV when stretched, so its dE/d ln V is 2.32 eV and its dE/dP is −98.5 meV per GPa.", "The integral of the spin density's size, which is 0.10 μB per atom, changes by +0.02% when squeezed and by −0.01% when stretched, so d ln m/d ln V is −0.01. The net moment doesn't change.", "The remaining notes are on the crystal's structure and ground state.", "Its volume ends 5% smaller than in the measured structure from which it began. The calculation leaves out thermal and zero-point expansion.", "The magnetic order is undecided, since the lowest states are too close to rank with confidence."]}, "run_times": {"this_property": ["r²SCAN+U+rVV10 relaxation in a fixed cell, 11 runs (62 atoms, 80 k-points, spin-polarised): from 1.7 min (1 step) to 22 min (8 steps) on 16 vCPUs (Intel Xeon), summing to 88 min.", "r²SCAN+U+rVV10 single point with band energies, 3 runs (62 atoms, 80 k-points, bands at 54 k-points, spin-polarised): 93 s to 2.3 min each on 16 vCPUs (Intel Xeon), summing to 5.5 min.", "Together these used 25 vCPU-hours."]}}